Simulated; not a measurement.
{"material": "amorphous Zr₃₆Hf₂₆Nb₂₃Sr₁₅ oxide", "nominal_atomic_percent": {"Hf": 8.77, "Nb": 7.76, "O": 66.27, "Sr": 5.06, "Zr": 12.14}, "how_its_cells_were_made": "The learned potential PET-MAD-S 1.6 cooled 6 melts of about 101 atoms (starting temperature 3900 to 4400 K) at 85 to 96 K/ps, with its pressure corrected to DFT's, to 45% of their starting temperature, and then to 300 K in a few ps. VASP, in r²SCAN+rVV10 without spin, then relaxed each glass's atoms and volume at 0 K. Springs kept the hot anions from pairing. So fast a quench leaves more disorder than a real glass has, and the composition may really crystallise or unmix.", "cell": "Number 4 of 6. One cell's values scatter about the glass's.", "atoms_in_the_cell": {"Hf": 9, "Nb": 8, "O": 67, "Sr": 5, "Zr": 12}, "structure": {"method": "A learned potential's quench, last relaxed in r²SCAN+rVV10 by our DFT code.", "cubic_cell_side_angstrom": 10.952, "positions_angstrom": {"Hf": [[3.01, 5.67, 1.07], [1.59, 2.62, 10.37], [4.44, 8.34, 2.6], [3.99, 5.32, 4.38], [0.28, 5.94, 9.58], [3.93, 9.17, 8.58], [8.51, 4.1, 9.21], [6.18, 5.41, 0.75], [7.02, 10.74, 4.56]], "Nb": [[9.4, 10.14, 1.53], [2.88, 5.44, 7.85], [5.92, 7.75, 5.64], [1.13, 10.64, 8.06], [6.91, 1.89, 1.62], [4.29, 0.08, 0.97], [9.1, 6.82, 1.26], [6.21, 8.59, 0.0]], "O": [[1.72, 4.24, 8.71], [2.6, 5.32, 6.06], [0.05, 9.5, 4.98], [9.72, 7.48, 6.26], [2.27, 4.92, 3.34], [9.2, 2.49, 8.32], [10.11, 7.29, 10.47], [2.1, 1.1, 4.04], [7.59, 1.45, 3.5], [4.41, 7.31, 4.36], [10.79, 5.54, 1.49], [0.68, 7.06, 4.58], [7.3, 4.58, 7.51], [8.15, 10.94, 8.95], [10.61, 4.08, 10.09], [9.39, 6.36, 3.25], [4.52, 4.31, 7.92], [4.71, 5.23, 2.45], [4.24, 9.52, 10.68], [10.03, 4.64, 5.3], [1.35, 0.75, 6.5], [4.37, 5.0, 10.64], [10.19, 8.4, 2.08], [8.1, 0.49, 0.98], [4.91, 8.71, 6.8], [10.75, 9.45, 7.76], [7.64, 7.28, 4.84], [1.92, 6.53, 10.56], [4.99, 7.28, 0.88], [5.57, 9.42, 4.29], [10.6, 3.4, 3.05], [8.43, 9.72, 3.5], [5.28, 1.11, 2.43], [10.84, 1.97, 0.49], [10.29, 10.28, 10.85], [2.82, 1.16, 0.7], [7.4, 9.94, 6.34], [3.38, 10.0, 2.36], [7.32, 6.73, 1.86], [4.5, 3.45, 4.95], [8.33, 2.65, 10.77], [4.0, 6.93, 8.47], [2.08, 3.87, 0.84], [2.15, 9.84, 9.42], [8.12, 3.4, 2.22], [8.5, 5.21, 0.26], [6.56, 4.45, 9.77], [6.16, 2.2, 8.23], [5.82, 3.33, 0.99], [2.34, 9.26, 6.96], [3.3, 2.3, 9.41], [5.67, 1.1, 10.87], [5.39, 5.86, 6.02], [2.73, 7.4, 2.12], [9.56, 5.56, 8.16], [8.11, 8.7, 0.43], [6.09, 1.21, 5.86], [4.42, 0.01, 7.93], [7.1, 7.16, 7.32], [9.88, 1.68, 5.23], [7.44, 4.02, 5.16], [0.5, 1.26, 9.01], [6.11, 9.27, 9.13], [10.59, 0.14, 2.57], [6.66, 6.87, 10.08], [5.87, 9.58, 1.62], [1.23, 6.72, 7.91]], "Sr": [[0.18, 2.98, 7.0], [1.41, 8.8, 0.63], [3.66, 10.92, 5.52], [8.68, 8.51, 8.66], [3.22, 2.64, 2.73]], "Zr": [[0.27, 5.35, 3.57], [0.35, 0.47, 4.46], [5.07, 2.92, 9.87], [6.46, 0.18, 7.83], [9.51, 8.15, 4.24], [8.49, 5.76, 6.25], [5.93, 3.28, 6.36], [9.9, 3.63, 1.09], [5.89, 5.94, 8.41], [8.87, 3.04, 4.15], [9.43, 1.14, 9.92], [0.78, 8.0, 6.35]]}}, "density": {"method": "The volume that VASP's r²SCAN+rVV10 gave after the learned potential's quench.", "known_error": "It was 4% from the measured density (root mean square) in 45 oxide glasses and dense films.", "g_per_cm3": 6.26}, "thermal_conductivity": {"method": "Calculated by the harmonic theory of Allen and Feldman, in r²SCAN+rVV10 without spin, by our plane-wave PAW DFT code. That relaxed the cell's atoms again at its volume, to 0.003 eV/Å, and found its force constants by perturbation theory, at 500 eV and Γ. They were interpolated to 4×4×4 wavevectors, with the long-ranged forces of the Born charges. A mode's diffusivity sums its couplings to the others by the heat flux, and we gave that sum's delta function a Gaussian's standard deviation of 1.1 meV, which is four spacings of the lower half of the modes. The modes have Bose–Einstein statistics, and the structure is frozen at every temperature. Anharmonicity, the long free paths of sound waves, any electrons' heat and a film's interfaces are left out.", "known_error": "It usually reads low, and it failed its check on films. For about 55 bulk oxide glasses at room temperature, it gave a median 0.8 of the measured value, and 0.65 to 1.1 for eight in ten. About a quarter of those were measured as diffusivities, which we multiplied by our own heat capacities. For 19 oxide and nitride films the median was 0.8 too, but that range was 0.5 to 1.6, and it predicted the changes between one laboratory's films no better than assuming none. In–Zn and In–Ga–Zn oxides read 0.45 to 0.75, and no oxide of Hf or Zr could be checked. Other temperatures are nearly unchecked, and the cold values can be much lower still, as Si₃N₄'s was at 100 K.", "at_300_k_w_per_m_k": 0.836, "along_x_y_and_z_at_300_k_w_per_m_k": [0.764, 0.895, 0.848], "by_temperature_w_per_m_k": {"100 K": 0.412, "150 K": 0.573, "200 K": 0.692, "250 K": 0.776, "300 K": 0.836, "400 K": 0.91, "500 K": 0.951, "600 K": 0.976}}, "dielectric_response": {"method": "Perturbation theory in r²SCAN+rVV10 by our DFT code, on a shifted 2×2×2 mesh, with the ions' part from the harmonic modes at Γ. One soft mode can dominate that part in a cell.", "known_error": "These weren't themselves checked against measurements. In 356 oxide cells both constants were a median 2% above those of a method in VASP, whose static constant erred by about 25% against measured oxides. That one was 1.6 to 1.8 times too high for five of nine films with much La or Zr, and only 0.4 to 0.6 of the four highest measured constants, those of Nb₂O₅, SrTa₂O₆, LaLuO₃ and a bismuth borate.", "electronic_dielectric_constant": 4.45, "static_dielectric_constant": 20.3, "mean_born_charges_e": {"Hf": 5.06, "Nb": 5.66, "O": -2.46, "Sr": 2.67, "Zr": 5.04}}, "run_times": ["r²SCAN+rVV10 relaxation, perturbation theory with a field and Allen–Feldman sums in our DFT code (101 atoms): 710 s on 16 vCPUs (AMD EPYC)."]}